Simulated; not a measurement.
{"title": "On GaN(0001), with three Cl for every four top Ga atoms, one Ga atom takes 1 OH in exchange for the surface's halide", "sort": "ligand exchange", "process": "A model of a step in thermal atomic layer etching. Materials and reagents are varied systematically, so this pair needn't be a known or workable etch.", "surface": "GaN(0001), with three Cl for every four top Ga atoms. The reacting atom is one of the top Ga atoms, chosen for its bonds to Cl. It starts with 3 N and 2 Cl as neighbours, of which no Cl is terminal.", "notation": "Each energy is that of its equation's right side less the left, so it's negative where energy is released. What isn't in square brackets is a gas.", "series": [{"series": "On chlorides, heavier halides and chlorinated surfaces, a metal atom takes 1 OH in exchange for the surface's halide", "what_changes": "the surface", "here": "GaN(0001), with three Cl for every four top Ga atoms"}, {"series": "On GaN(0001), with three Cl for every four top Ga atoms, one Ga atom takes 1 of an anionic ligand in exchange for the surface's halide", "what_changes": "the ligand", "here": "OH"}, {"series": "On GaN(0001), with three Cl for every four top Ga atoms, one Ga atom takes one OH after another", "what_changes": "their number", "here": 1}], "method": {"slab": "The slab was cut from the bulk crystal, with 4 bilayers, and H on three in four of the back's N atoms, which fills its bands. The lowest 2 bilayers and those H are held. For this record DFT relaxed all but the 57 held atoms of the slab's 114 (Ga₄₈N₄₈H₉Cl₉), in a periodic cell of 11.01 by 11.01 Å at 120° (1.05 nm²) that is 32.5 Å high.", "dft": "Plane-wave PAW DFT in our DFT code, with a cutoff of 570 eV (around which the plane waves fade out), a 2×2 mesh of k-points shifted from Γ by 0.5 and 0.5 of a step, Gaussian smearing of 0.02 eV and a dipole correction. Each gas is one molecule in a box, at the same cutoff. Structures were converged on r²SCAN+rVV10's own forces, to 0.03 eV/Å unless a doubt says otherwise, by our optimiser, in which a learned potential only chooses the next point. Each energy is then a single point with a search for lower electronic states, magnetic ones included. The values in HSE06-D3(BJ), rev-vdW-DF2, RPBE and ωB97M-V are such single points on r²SCAN+rVV10's structures, and not those methods' own minima or saddles. RPBE has no dispersion term, so can put a state that dispersion binds, as it does a large adsorbed molecule, far too high.", "search": "Each changed surface was searched with the potential PET-MAD-S 1.6, learned from r²SCAN without spin, with D3(BJ) added, in 144 relaxations from random starts, short hot dynamics, ligands placed anew and hops of anions. Only forms in which every ligand is whole and bonded to the reacting atom, and no other metal atom has moved by over 1.6 Å, were counted. Molecules' shapes and spins were searched with the learned potential OrbMol-v2. DFT relaxed the lowest one or few of each, and its own lowest is given. A lower form may exist."}, "known_errors": ["This sort missed our check against the temperatures at which chlorosilanes and TiCl₄ begin to etch fluoride powders, which tests only an order. Over 17 cases, the energy of an atom's whole removal from one flat face in r²SCAN+rVV10 put 28 of 38 like pairs (74%) in the measured order, where the mark was 75% and chance gives 50%. Those cases rest on seven slabs, and no other ligand or sort of surface was tested.", "A search with twice the effort and another seed led DFT to a form of one of the changed surfaces over 0.1 eV lower in 11 of 46 repeated cases (by up to 1.33 eV). Those repeats were made without any deeper search. On halides, slabs with 1.5 to 2.1 times the atoms changed 12 cases' energies by 0.076 eV on average (2.1% of their mean size), and by at most 0.22. VASP, on the same structures and where it found the same total moments, changed 26 cases' energies by 0.035 eV on average (1.3% of their mean size), and by at most 0.18. A finer k-mesh changed 24 cases' energies by 0.007 eV on average (0.2% of their mean size), and by at most 0.08.", "With two or more ligands on the atom, one search alone can miss a far lower form. ", "Molecules and crystals passed our check of the changes between like cases, against measured or tabulated enthalpies, which include the vibrations that these energies lack. r²SCAN+rVV10's mean errors, with their shares of the enthalpies' mean size, were 0.17 eV (5%) for 19 sublimations of halides, 0.10 eV (9%) for 13 gaseous dimers and adducts, 0.31 eV (33%) for 9 gas reactions that each exchange two to four F for Cl (half of it from InF₃ alone) and 0.33 eV (35%) for 4 reactions that form gaseous acetylacetonates. In the first two groups its values mostly lie above the enthalpies. On r²SCAN+rVV10's structures the four shares were 4, 8, 50 and 52% in HSE06-D3(BJ); 11, 10, 39 and 46% in rev-vdW-DF2; 43, 42, 41 and 53% in RPBE; 4, 5, 35 and 24% in ωB97M-V.", "Energies are electronic ones, extrapolated to no smearing, with no zero-point, thermal or entropy terms and no spin–orbit coupling. They hold for this slab and coverage, and the slab's size wasn't varied for this case.", "These are differences between minima. No barrier was calculated, nor any decomposition of the ligands, and each gas is the one written molecule, though some would condense or form larger ones."], "doubts": ["The slab is undoped, so the field of the crystal's spontaneous polarisation isn't screened by carriers."], "values": [{"quantity": "energy to take up the last ligand from its acid", "definition": "[the starting surface] + H₂O → [the surface with 1 OH on its Ga atom and 1 Cl fewer] + HCl", "eV": {"r²SCAN+rVV10": 0.12, "HSE06-D3(BJ)": 0.28, "rev-vdW-DF2": 0.17, "RPBE": 0.04, "ωB97M-V": 0.16}, "agreement": "The 4 methods with dispersion agree on the sign, and span 0.16 eV, or 133% of r²SCAN+rVV10's value. RPBE, without dispersion, has the same sign as r²SCAN+rVV10."}], "states": {"about": "All of these are r²SCAN+rVV10's, unless a key names another method. An atom's number is its place in the cell, and a bonded neighbour is any atom within about 1.3 times the sum of the covalent radii. A slab's gap and edges are those of the whole thin slab at its k-points, surface states and underside included, so they aren't the material's own. Those points omit Γ, so they can overstate even the slab's gap, and serve only to compare states. The dipole is the whole cell's, and is positive where its positive end is on top. Numbers differ from state to state. Positions are those of the reacting atom, its ligands and their bonded neighbours, or of the atoms around a vacancy, with the vacuum along +z.", "each": [{"state": "the starting surface", "formula": "Ga₄₈N₄₈H₉Cl₉", "bonded_neighbours_Å": {"Ga90": "N74 1.95, N78 1.97, N81 1.98, Cl111 2.58, Cl107 2.64"}, "bonds_that_tie_it_to_the_surface_Å": {"Ga90": [1.95, 1.97, 1.98, 2.58, 2.64]}, "bader_charges_e": {"Ga90": 1.68}, "gap_eV": {"r²SCAN+rVV10": 3.03, "HSE06-D3(BJ)": 3.75}, "band_edges_from_the_vacuum_eV": {"r²SCAN+rVV10": {"highest_filled": -7.92, "lowest_empty": -4.89}, "HSE06-D3(BJ)": {"highest_filled": -8.5, "lowest_empty": -4.75}}, "dipole_e_Å": -2.03, "positions_Å": "N74 3.71 -0.10 14.73; N78 3.63 3.10 14.79; N81 6.39 1.68 14.70; Ga90 4.57 1.50 15.44; Cl107 2.76 0.96 17.29; Cl111 6.00 0.35 17.26"}, {"state": "the surface with 1 OH on its Ga atom and 1 Cl fewer", "formula": "Ga₄₈N₄₈H₁₀OCl₈", "other_starts_relaxed_by_dft_lie_higher_by_eV": [0.0, 0.0, 0.01], "bonded_neighbours_Å": {"Ga90": "N74 1.96, N81 1.98, N78 2.01, O114 2.00, Cl107 2.66"}, "bonds_that_tie_it_to_the_surface_Å": {"Ga90": [1.96, 1.98, 2.01, 2.66]}, "ligands'_bonds_to_metal_atoms_Å": ["OH: O114–Ga90 2.00, O114–Ga93 1.95"], "rise_from_its_starting_place_Å": 0.02, "bader_charges_e": {"Ga90": 1.75, "O114": -1.27, "sum over the ligands": -0.65}, "gap_eV": {"r²SCAN+rVV10": 3.0, "HSE06-D3(BJ)": 3.73}, "band_edges_from_the_vacuum_eV": {"r²SCAN+rVV10": {"highest_filled": -7.8, "lowest_empty": -4.81}, "HSE06-D3(BJ)": {"highest_filled": -8.39, "lowest_empty": -4.66}}, "dipole_e_Å": -1.98, "positions_Å": "N74 3.69 -0.09 14.71; N78 3.66 3.09 14.80; N81 6.41 1.68 14.63; Ga90 4.63 1.46 15.46; Ga93 7.17 0.05 15.36; Cl107 2.72 1.09 17.28; O114 5.86 0.54 16.74; H115 5.60 -0.02 17.49"}, {"state": "H₂O", "formula": "H₂O", "bonded_neighbours_Å": {"H1": "O2 0.96"}, "bader_charges_e": {"H1": 0.57, "O2": -1.14}}, {"state": "HCl", "formula": "HCl", "bonded_neighbours_Å": {"H1": "Cl2 1.28"}, "bader_charges_e": {"H1": 0.29, "Cl2": -0.29}}]}, "run_times": ["r²SCAN+rVV10 relaxation in our DFT code, with the learned potential PET-MAD choosing the steps, 5 runs (114 to 115 atoms): 104 to 165 s each on 16 vCPUs (AMD EPYC, Intel Xeon).", "r²SCAN+rVV10 single point in our DFT code, with a search for lower electronic states, 5 runs (114 to 115 atoms): 163 to 353 s each on 16 vCPUs (AMD EPYC, AMD EPYC 9755).", "search for low forms with the learned potential PET-MAD and D3(BJ), 2 runs (114 to 115 atoms): 1,354 to 3,644 s each on 16 vCPUs (AMD EPYC).", "rev-vdW-DF2 single point in our DFT code, with a search for lower electronic states, 2 runs (114 to 115 atoms): 173 to 186 s each on 16 vCPUs (Intel Xeon).", "RPBE single point in our DFT code, with a search for lower electronic states, 2 runs (114 to 115 atoms): 128 to 202 s each on 16 vCPUs (AMD EPYC, AMD EPYC 9755).", "HSE06-D3(BJ) single point in our DFT code, with a search for lower electronic states, 2 runs (114 to 115 atoms): 27 to 29 s each on one H100.", "ωB97M-V single point in our DFT code, with a search for lower electronic states, 2 runs (114 to 115 atoms): 77 to 80 s each on one H100.", "search for a molecule's low forms with the learned potential OrbMol-v2, 2 runs (2 to 3 atoms): 8 to 9 s each on 8 vCPUs (AMD EPYC).", "r²SCAN+rVV10 relaxation of a molecule in our DFT code, with the learned potential OrbMol-v2 choosing the steps, 2 runs (2 to 3 atoms): 13 to 14 s each on 16 vCPUs (AMD EPYC).", "r²SCAN+rVV10 single point of a molecule in our DFT code, with a search for lower electronic states, 2 runs (2 to 3 atoms): 32 to 37 s each on 8 vCPUs (AMD EPYC).", "rev-vdW-DF2 single point of a molecule in our DFT code, with a search for lower electronic states, 2 runs (2 to 3 atoms): 18 to 21 s each on 8 vCPUs (AMD EPYC).", "RPBE single point of a molecule in our DFT code, with a search for lower electronic states, 2 runs (2 to 3 atoms): 9 to 11 s each on 8 vCPUs (AMD EPYC).", "HSE06-D3(BJ) single point of a molecule in our DFT code, with a search for lower electronic states, 2 runs (2 to 3 atoms): 17 to 20 s each on 8 vCPUs (AMD EPYC).", "ωB97M-V single point of a molecule in our DFT code, with a search for lower electronic states, 2 runs (2 to 3 atoms): 60 to 66 s each on 8 vCPUs (AMD EPYC)."]}